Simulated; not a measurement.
{"formula": "Li2GeO3", "space_group": "Cmc2_1", "property": "point defect", "of": {"defect": "Li on Ge's site"}, "method": {"name": "DD-RSH-CAM supercell at one k-point, with the atoms held where r²SCAN left them after a search in PBEsol, and corrected for its size, with a higher spin's energy counted from its closed shell's by a second code", "program": "VASP 6.6.1, with our DFT code for the band gap and the permittivities, our DFT code for the energy of a higher spin against its closed shell, and pydefect 0.10.1 for the correction", "known_error": "This sort of defect wasn't checked systematically, but donors' levels deeper than 0.1 eV were 0.4 eV from measured ones on average, and anion vacancies' 0.2 eV. None of those checks against measurement had a state whose energy was counted from its closed shell's by a second code, as one is here."}, "notes": ["Charges from +3 to −3 were calculated, in a supercell of 72 atoms whose images lie 9.6 Å apart. There, at one mean-value k-point, away from Γ, VASP relaxed 29 defect structures with PBEsol, and then, with r²SCAN, the best at each charge that the defect held. A relaxation stops, often at its first step in the second functional, once it is predicted to gain under 4 meV more in the first or 8 meV in the second, and that gain is counted. One that runs out of steps may have up to 50 meV left. The size correction (after Kumagai and Oba) uses a static permittivity of 5.8 to 7.5 by axis.", "In our tests on nine oxides of Zn, Cd or main-group metals, DD-RSH-CAM's gap was always wider than the measured one, by 0.7 eV on average. So this gap may be too wide, and levels may lie nearer one edge or both than is given.", "The remaining notes are on the crystal's structure and ground state.", "The gap in r²SCAN is typically 20 to 30% too narrow, by our tests."], "caution": "Some of these results are doubtful; see the notes after them.", "values": {"host_band_gap_eV": 8.1, "stable_charges": null, "transition_levels": [{"charges": "+1/0", "above_valence_band_eV": null, "below_conduction_band_eV": null}, {"charges": "0/-1", "above_valence_band_eV": 4.92, "below_conduction_band_eV": 3.18}, {"charges": "-1/-2", "above_valence_band_eV": 6.25, "below_conduction_band_eV": 1.85}, {"charges": "-2/-3", "above_valence_band_eV": 6.53, "below_conduction_band_eV": 1.57}]}, "structure": {"cell": {"a": 9.583, "b": 5.449, "c": 4.852}, "sites": [["Li", "8b", 0.1755, 0.158, 0], ["Ge", "4a", 0, 0.3209, 0.4912], ["O", "4a", 0, 0.3655, 0.8621], ["O", "8b", 0.1532, 0.1813, 0.3974]], "relaxed_in": "r²SCAN", "starting_structure": "a measured one from the Crystallography Open Database"}, "ground_state": {"method": "r²SCAN", "program": "our DFT code", "energy_above_hull_meV_per_atom": 5, "magnetic_order": "none"}, "notes_on_the_results": {"notes": ["VASP then ran DD-RSH-CAM on five of the defect's structures and on the perfect cell, with the atoms held. Those are the states that were stable in r²SCAN or might become so, and the hybrid hasn't tested any other charge. The valence-band top is the perfect cell's highest level, moved by r²SCAN's step from its k-point to the true top, and the gap of 8.1 eV is DD-RSH-CAM's by our DFT code. DD-RSH-CAM's share of exact exchange falls from 100% at short range to 35% at long range, which is the inverse of the crystal's electronic permittivity, and is half way between at 0.3 Å.", "The study in r²SCAN has these doubts. At a charge of +1, but for the move of the valence-band top to HSE06's, holes are bound hardly more deeply than in the perfect crystal, if at all, and may lie on the host. So that charge isn't counted. Whether a charge more positive than 0 is stable isn't known, since that turns on an energy that this method can't give. The hybrid ran only on its structures, so a level beside a charge of +1 isn't settled here either.", "As the Fermi level rises through the gap, the defect's charge seems to go from +1 to 0, then −1, then −2, then −3. (+1/0) isn't settled, and came out 2.76 eV above the valence-band top and 5.34 eV below the conduction-band bottom. (0/−1) lies 4.92 eV above the valence-band top and 3.18 eV below the conduction-band bottom. (−1/−2) lies 6.25 eV above the valence-band top and 1.85 eV below the conduction-band bottom. (−2/−3) lies 6.53 eV above the valence-band top and 1.57 eV below the conduction-band bottom.", "At a charge of −3, it has 4 O at 1.83 to 2.06 Å, where Ge had 4 O at 1.72 to 1.82 Å. At a charge of −2, with one unpaired electron and 91% of the atoms' spin on two O, it has 4 O at 1.85 to 1.91 Å, where Ge had 4 O at 1.72 to 1.82 Å. At a charge of −1, it has 4 O at 1.81 to 1.86 Å, where Ge had 4 O at 1.72 to 1.82 Å, and lies 0.3 Å off the site, and one O atom has moved 1.0 Å off its site, and two O have formed a bond of 1.52 Å. At a charge of 0, with one unpaired electron and 97% of the atoms' spin on two O, it has 4 O at 1.78 to 1.89 Å, where Ge had 4 O at 1.72 to 1.82 Å, and lies 0.4 Å off the site, and 2 O atoms have moved 0.9 Å off their sites, and two O have formed a bond of 1.36 Å. At a charge of +1, with two unpaired electrons and 95% of the atoms' spin on two O, it has 4 O at 1.75 to 2.00 Å, where Ge had 4 O at 1.72 to 1.82 Å, and lies 0.6 Å off the site, and 2 O atoms have moved 0.9 to 1.0 Å off their sites, and two O have formed a bond of 1.27 Å.", "Where a closed shell's last filled and first empty orbitals lay close in energy and were at least partly localised, our DFT code relaxed it in r²SCAN both without spin and as a triplet. For the charge of +1, where they lay 0.05 eV apart, the triplet was then relaxed in VASP too, and there it lies 0.76 eV lower than the closed shell, and so takes its place. Our DFT code then ran DD-RSH-CAM on both spins, each held at its own structure in r²SCAN. The higher spin's energy is VASP's for the closed shell plus our DFT code's difference, and its atoms' spins are our DFT code's, by Hirshfeld's partition. In DD-RSH-CAM the triplet at +1 is 2.26 eV lower than the closed shell, and takes its place. No state with opposed spins and no net moment was sought.", "At a charge of +1, DD-RSH-CAM leaves a force of 5.5 eV/Å, net of any in the perfect cell, on an atom, so that state might gain up to some tenths of an eV by relaxing.", "Each charge's spin was chosen at a k-point that splits degenerate levels, and in PBEsol unless another came close there or a triplet was run as above, so a higher one may be the true one. This Li has no valence electron left to give once the defect's charge is −3, so at −1 the further holes are on the host's atoms. Only the nearest neighbours are listed, so longer bonds may be left out.", "The remaining notes are on the crystal's structure and ground state.", "The crystal lies 5 meV per atom above another structure of this formula, one built by analogy with a form of Li₂SnO₃, in space group C2/c."]}, "run_times": {"this_property": ["Our DFT code, r²SCAN DFPT permittivity and Born charges with their ground state (12 atoms, 96 k-points, further k-points of its own for the field's response): 11 s on 4 vCPUs (Intel Xeon 6975P-C).", "Our DFT code, RPA@r²SCAN dielectric matrix at one q-point with its ground state (12 atoms, 6 k-points, 1,137 empty bands, 150 eV screening cutoff): 38 s on 16 vCPUs (AMD EPYC).", "Our DFT code, DD-RSH-CAM single point (12 atoms, 48 k-points): 34 s on 16 vCPUs (Intel Xeon Platinum 8175M).", "Our DFT code, DD-RSH-CAM's screened stand-in single point with band energies (12 atoms, 48 k-points, bands at 3 k-points): 46 s on 16 vCPUs (AMD EPYC).", "Our DFT code, r²SCAN single point (12 atoms, 96 k-points): 5 s on 4 vCPUs (Intel Xeon 6975P-C).", "Our DFT code, HSE06 single point with band energies (12 atoms, 48 k-points, bands at 3 k-points): 31 s on 16 vCPUs (AMD EPYC).", "Our DFT code, r²SCAN single point with band energies (12 atoms, 162 k-points, bands at 4 k-points): 13 s on 4 vCPUs (AMD EPYC).", "Our DFT code, r²SCAN DFPT Γ-point phonons, permittivity and Born charges with their ground state (12 atoms, 96 k-points, further k-points of its own for the field's response): 35 s on 4 vCPUs (AMD EPYC 9R45).", "pydefect, finite-size charge corrections, 38 runs: 2 to 6 s each on 4 vCPUs, summing to 1.7 min.", "Our DFT code, r²SCAN relaxation of a supercell's atoms, to compare its spins, 2 runs (72 atoms, 1 k-point): 81 s (4 steps) and 3.6 min (spin-polarised, 8 steps) on 4 vCPUs (Intel Xeon).", "Our DFT code, DD-RSH-CAM single point of a supercell, to compare its spins, 2 runs (72 atoms, 1 k-point): 4.2 min (spin-polarised) and 6.7 min on 4 vCPUs (Intel Xeon).", "Its runs, timed or not, include those on the perfect crystal, and the semilocal search for the defect's structures."]}}